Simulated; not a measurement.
{"step": "CH3CH(CH3)NC(C)NCH(CH3)CH3* → CH3CH(CH3)NCC* + CH3CH(CH3)N*", "face": "CoSi₂(110)", "about": "Part of a network of reactions for the thermal atomic layer deposition of CoSi2 on itself. The slab was cut from the crystal at rev-vdW-DF2's lattice (a = 5.349 Å), and is 7.6 Å thick, with its lowest 60% of atoms held and Co and Si outermost. In rev-vdW-DF2 its surface energy is 16% above that of the lowest face that was tried, (111), at chemical potentials midway between those of the film's equilibria with its two neighbouring solids. In rev-vdW-DF2's tests of this slab with Cl, CO and an adatom, a finer k-mesh than the energies' moved an energy of adsorption by up to 0.03 eV (1.8%), a wider cell (where the site was the same) by 0.02 eV (1.3%), and more held layers by 0.03 eV (1.8%), where the percentages are of those energies' mean size.", "method": "Plane-wave PAW DFT in our DFT code. rev-vdW-DF2 made the structures and vibrations, from starts that learned potentials proposed, and r²SCAN+rVV10, optB88-vdW and RPBE are single points on those structures. optB88-vdW is close kin to rev-vdW-DF2, so their agreement shows little, and RPBE has no dispersion, so it binds large fragments too weakly. A star marks what is adsorbed. Each fragment is alone in its cell on a clean face, where a film that grows is crowded and rough. Energies are electronic, with no zero-point energy unless they say so. The slab is Co40Si80, with its lowest 72 atoms held, in a cell of 1.62 nm² by 25 Å, with a dipole correction. Its k-mesh is 2×2 shifted for structures and 2×2 shifted for energies, which are extrapolated from a Gaussian smearing of 0.2 eV. Each energy had a search for lower electronic states. rev-vdW-DF2's also tested for a magnet, and the other methods have spin only where it found one. Wavenumbers are with the slab held still, so by the reduced mass the stretch of a bond to one of its atoms is too low, by up to about half where that atom is much the lighter. Reactants and products are each at their lowest found, and apart, from runs that aren't among those timed here. Atoms count as bonded within 1.22 times the sum of their covalent radii plus 0.1 Å, and hollows of different stacking aren't told apart.", "search": "The learned potential PET-MAD began 18 scans and 40 guesses with the bonds half made, and refined the lowest, which it also tried at 24 other places. Another learned potential climbed from 32 copies of the lowest tops. DFT tried 3 of the lowest paths, and a lower one may exist. Moves between sites and conformers are taken to be faster than the step. One calculator jumped between all these structures, which is the likely cause of any warning on its trajectory's energy.", "known_errors": ["Against 15 barriers of small molecules on Ru, Rh, Ir and NiAl, derived from measurements (three are those of functionals that match molecular beams, one of them RPBE), the mean absolute error was 0.41 eV (46% of the mean size) in rev-vdW-DF2, 0.50 (55%) in r²SCAN+rVV10, 0.35 (39%) in optB88-vdW and 0.16 (18%) in RPBE. On average rev-vdW-DF2 put the 7 from the gas 0.56 eV (77%) too low, the 5 splittings on the surface 0.29 eV (31%) too low and the 3 recombinations 0.28 eV (22%) too high. In rev-vdW-DF2, 29 differences between them of over 0.2 eV (0.87 on average) were 58% off, and 86% had the right sign. So rev-vdW-DF2 missed our pass mark (0.2 eV and 25%, with differences under 50% off and 85% right in sign). RPBE met it. Trends between faces are barely tested. No measured case had a halogen, a precursor or a large ligand, or was on Mo or a silicide.", "A random 162 steps were searched again on PET-MAD alone, about three times as hard and from another seed. In rev-vdW-DF2 its top was over 0.1 eV lower (about 14% of a typical barrier) in 24, and that much higher in 11. Only 10 of the lower ones were converged saddles that lead to the products, and those were at most 0.5 eV lower.", "As a test of the program alone, VASP made r²SCAN+rVV10 single points on the same structures for 1099 steps of smaller fragments without spin. Its barriers differed from our DFT code's by a mean 0.004 eV (0.6% of their mean size), and by at most 0.03."], "outcome": "The top is a saddle that was converged on DFT's forces, with a negative curvature along its mode. DFT relaxations from its two sides gave the structures before and after it. Those could stop at 0.05 eV/Å, so either may be a shelf and no true minimum.", "top_above_the_reactants_eV": {"rev-vdW-DF2": 0.75, "r²SCAN+rVV10": 0.77, "optB88-vdW": 0.68, "RPBE": 0.68, "range": "0.09 eV, 12% of their mean size (0.09 eV without RPBE)"}, "reaction_energy_eV": {"rev-vdW-DF2": 0.1, "r²SCAN+rVV10": 0.14, "optB88-vdW": -0.04, "RPBE": -0.18, "range": "0.32 eV, 278% of their mean size (0.18 eV without RPBE)", "signs": "differ"}, "rates": {"about": "By transition-state theory, at kT/h over the highest in free energy of the top and the two sides, with no tunnelling, diffusion or count of equivalent paths. Where two fragments meet, a constant is per site, and is to be multiplied by both coverages. The adsorbate's atoms vibrate harmonically on a rigid slab, with imaginary modes and those under 50 cm⁻¹ raised to that, which understates the entropy of what is loosely bound.", "°C": [200, 300, 400], "forward": {"rev-vdW-DF2_zero_point_change_to_the_top_eV": -0.07, "rev-vdW-DF2_prefactor_over_the_top_at_300_°C_per_s": "1.3e+13", "log10_rate_constant_per_s": {"rev-vdW-DF2": [5.7, 7.1, 8.0], "r²SCAN+rVV10": [5.6, 7.0, 7.9], "optB88-vdW": [6.5, 7.7, 8.6], "RPBE": [6.6, 7.8, 8.6], "range": [1.0, 0.8, 0.7], "range_without_RPBE": [0.9, 0.7, 0.7]}}, "backward": {"rev-vdW-DF2_zero_point_change_to_the_top_eV": -0.03, "rev-vdW-DF2_prefactor_over_the_top_at_300_°C_per_s": "2.0e+12", "log10_rate_constant_per_s": {"rev-vdW-DF2": [5.6, 6.8, 7.7], "r²SCAN+rVV10": [5.9, 7.1, 7.9], "optB88-vdW": [4.9, 6.2, 7.1], "RPBE": [3.5, 5.0, 6.1], "range": [2.4, 2.1, 1.8], "range_without_RPBE": [1.0, 0.9, 0.8]}}}, "in_rev-vdW-DF2": {"apart": {"CH3CH(CH3)NC(C)NCH(CH3)CH3*": "C to 1 Co and 1 Si; N to 1 Co and 1 Si; N to 2 Si", "CH3CH(CH3)N*": "N to 2 Si", "CH3CH(CH3)NCC*": "C to 2 Si; C to 1 Si; N to 1 Co and 1 Si"}, "along_the_path": {"before": {"eV_against_the_top_on_the_structures_mesh": -0.69, "parting_C2–N14_Å": 1.48, "bonded": "C to 1 Co and 1 Si; N to 1 Co and 1 Si; N to 2 Si"}, "top": {"eV_against_the_top_on_the_structures_mesh": 0.0, "parting_C2–N14_Å": 2.14, "bonded": "C to 1 Co and 1 Si; N to 1 Co and 1 Si; N to 2 Si"}, "after": {"eV_against_the_top_on_the_structures_mesh": -0.38, "parting_C2–N14_Å": 3.06, "bonded": "C to 1 Co and 1 Si; N to 1 Si; N to 2 Si"}}, "at_the_top": {"bonds_to_the_slab_Å": {"C1–Si(s)": [1.88], "C1–Co(s)": [1.9], "N3–Si(s)": [1.93], "N3–Co(s)": [2.11], "N14–Si(s)": [1.8, 1.86]}, "own_bonds_Å": {"C1–C2": 1.3, "C2–N3": 1.36, "N3–C4": 1.52, "C4–C6": 1.52, "C4–C10": 1.52, "N14–C15": 1.49, "C15–C17": 1.52, "C15–C21": 1.53}, "bader_charge_e": -2.66, "bader_charges_e": {"C1": -0.79, "C2": 0.32, "N3": -1.3, "C4": 0.29, "C6": 0.02, "C10": 0.02, "N14": -1.63, "C15": 0.32, "C17": 0.01, "C21": 0.03}, "work_function_eV": {"clean": 5.1, "with_it": 4.42}, "d_band_centre_of_the_bonded_atoms_when_clean_eV": -1.15, "largest_move_of_a_slab_atom_Å": 0.22, "wavenumbers_cm-1": "303i 61 73 93 100 116 155 191 206 211 234 240 257 269 286 316 337 391 406 437 441 513 533 589 612 663 752 823 887 890 909 921 926 944 1029 1086 1100 1122 1128 1141 1162 1299 1304 1313 1339 1343 1349 1361 1369 1408 1421 1427 1430 1433 1438 1444 1455 1633 2831 2851 2923 2939 2940 2944 2985 3005 3007 3009 3016 3017 3026 3058", "structure_Å": "C1 0.00 0.00 1.02; C2 1.15 -0.48 1.40; N3 1.83 -1.66 1.40; C4 1.91 -2.45 2.70; H5 2.16 -3.47 2.37; C6 3.02 -1.96 3.61; H7 2.78 -0.98 4.04; H8 3.15 -2.67 4.44; H9 3.97 -1.89 3.06; C10 0.55 -2.49 3.39; H11 0.60 -3.15 4.27; H12 -0.23 -2.89 2.72; H13 0.24 -1.49 3.72; N14 2.43 1.22 1.22; C15 2.84 1.95 2.45; H16 2.99 3.00 2.15; C17 4.18 1.45 3.00; H18 4.99 1.61 2.26; H19 4.44 2.02 3.91; H20 4.16 0.38 3.25; C21 1.72 1.92 3.49; H22 1.54 0.90 3.85; H23 1.99 2.56 4.35; H24 0.78 2.30 3.06; Co(s) -0.91 1.35 0.03; Si(s) -1.12 -1.08 -0.02; Co(s) 3.43 -1.77 0.04; Si(s) 1.29 -2.74 -0.11; Si(s) 1.28 2.07 0.03; Si(s) 3.52 0.56 -0.06"}}, "notes": ["Whatever has over nine atoms other than H is in a wider cell than the rest. Each energy is taken against its own cell's clean slab."], "run_times": ["a search for a fragment's poses with the learned potential PET-MAD (144 atoms): 1,366 s on 16 vCPUs (AMD EPYC).", "a search for a step's saddles with the learned potential PET-MAD (144 atoms): 1,415 s on 16 vCPUs (Intel Xeon).", "rev-vdW-DF2 search for a saddle and its ends in our DFT code, with the learned potential PET-MAD choosing the steps (144 atoms): 1,856 s on 16 vCPUs (AMD EPYC).", "rev-vdW-DF2 relaxation of a slab in our DFT code (120 atoms): 55 s on 16 vCPUs (AMD EPYC).", "rev-vdW-DF2 single point on a slab in our DFT code, with a search for lower electronic states, 3 runs (120 to 144 atoms): 35 to 497 s each on 16 vCPUs (AMD EPYC).", "r²SCAN+rVV10 single point on a slab in our DFT code, with a search for lower electronic states, 2 runs (120 to 144 atoms): 339 to 398 s each on 16 vCPUs (Intel Xeon).", "optB88-vdW single point on a slab in our DFT code, with a search for lower electronic states, 2 runs (120 to 144 atoms): 44 to 49 s each on 16 vCPUs (AMD EPYC).", "RPBE single point on a slab in our DFT code, with a search for lower electronic states, 2 runs (120 to 144 atoms): 59 to 92 s each on 16 vCPUs (Intel Xeon).", "searches for saddles and their ends with a learned potential, and not DFT (144 atoms): 21 s on one shared H100.", "rev-vdW-DF2 force constants of an adsorbate by finite differences in our DFT code, 4 runs (144 atoms): 729 to 3,335 s each on 16 vCPUs (AMD EPYC, Intel Xeon)."]}